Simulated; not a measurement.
{"formula": "Sb4(P2Se6)3", "space_group": "P2_1/c", "property": "surface energy and band edges", "of": {"face": "(1 0 0)", "termination": "2 Se, with Se at 0.40 Å beneath it as cut"}, "method": {"name": "r²SCAN+rVV10 on a slab", "program": "dft", "known_error": "In our r²SCAN tests on ten faces, ionisation energies were 0.8 eV too low on average and up to 1.7 (MgO and ZnO), and seven faces' affinities 0.4 eV off on average and up to 1.2; the surface energy is untested."}, "notes": ["The band edges given are the crystal's own.", "Broken P–Se and P–P bonds may be left dangling, and a face that rebonds can have a far lower energy and other band edges.", "The surface stress is rough: in our test on one face of a metal, it went from 0.8 to 1.9 N/m with the mesh and the thickness.", "Layers, chains or molecules can stay where the learned potential left them, with forces under the limit, so the outer atoms' moves are unsure.", "The cut breaks 2.3 P–Se (2.23 Å) and 1.2 P–P (2.24 Å) bonds per nm², besides 7.0 Sb–Se (3.33 to 3.52 Å) contacts, for the two new faces together.", "The slab is bare and stoichiometric. A learned potential (PET-OMat) chose its cut and starting positions, from which r²SCAN+rVV10 relaxed it, with its middle held. A reconstruction may have been missed.", "The values leave out spin–orbit coupling.", "The remaining notes are on the crystal's structure and ground state.", "The gap in r²SCAN+rVV10 is typically 20 to 30% too narrow, by our tests."], "caution": "Some of these results are doubtful; see the notes after them.", "structure": {"cell": {"a": 9.553, "b": 7.49, "c": 22.884, "beta": 113.64}, "sites": [["Sb", "4e", 0.0531, 0.0906, 0.343], ["Sb", "4e", 0.3896, 0.2129, 0.6422], ["P", "4e", 0.0752, 0.0704, 0.1439], ["P", "4e", 0.2472, 0.6491, 0.6856], ["P", "4e", 0.4229, 0.5477, 0.9513], ["Se", "4e", 0.1255, 0.1526, 0.0608], ["Se", "4e", 0.1483, 0.0537, 0.8811], ["Se", "4e", 0.1491, 0.2258, 0.7176], ["Se", "4e", 0.1578, 0.6498, 0.1077], ["Se", "4e", 0.1985, 0.5766, 0.9575], ["Se", "4e", 0.2242, 0.7487, 0.2698], ["Se", "4e", 0.4327, 0.1423, 0.3829], ["Se", "4e", 0.4739, 0.5356, 0.7025], ["Se", "4e", 0.4823, 0.1834, 0.053]], "relaxed_in": "r²SCAN+rVV10", "starting_structure": "a calculated one from the Materials Project", "slab": {"atoms": 168, "thickness_A": 26.3, "surface_cell": {"a": 7.49, "b": 22.88, "gamma": 90.0}}}, "values": {"surface_energy_J_per_m2": 0.43, "ionisation_energy_eV": 5.62, "electron_affinity_eV": 3.96, "work_function_eV": 5.26, "gap_at_face_eV": 0.0, "tensile_surface_stress_averaged_over_directions_N_per_m": 0.2, "outer_atoms_move_out_from_slab_middle_A": {"Se": -0.04}}, "ground_state": {"method": "r²SCAN+rVV10", "program": "dft", "energy_above_hull_meV_per_atom": 0, "magnetic_order": "none"}, "notes_on_the_results": {"notes": ["Relaxing forms new P–Se bonds of 2.29 Å in place of severed ones.", "It moves P atoms by up to 1.2 Å, so the values are of a face that has rearranged, and may no longer end as it was cut.", "The face has states of its own at the Fermi level. Moments or a larger reconstruction could open a gap and lower the energy.", "HSE06 wasn't run on this slab, and so gives no band edges, but it gives the crystal a gap of 2.07 eV.", "Another cut of this face gives 0.37 J/m²."]}, "run_times": {"this_property": ["The learned potential PET-OMat, first guess at the structure, which DFT may not use (56 atoms): 22 s on 4 vCPUs (AMD EPYC).", "The learned potential PET-OMat, screening and relaxations of candidate slabs, 3 runs (at most 128 atoms): from 2.6 min (1 face) to 16 min (13 faces) on 16 vCPUs (AMD EPYC), summing to 23 min.", "r²SCAN+rVV10 relaxation in a fixed cell, 9 runs (cell with vacuum): from 39 s (56 atoms, 6 k-points, 6 steps) to 6.6 min (168 atoms, 10 k-points, 8 steps) on 16 vCPUs, summing to 26 min.", "r²SCAN+rVV10 single point, 15 runs: from 17 s (56 atoms, 15 k-points) to 15 min (168 atoms, 24 k-points, cell with vacuum) on 16 vCPUs, summing to 42 min.", "r²SCAN+rVV10 single point with band energies, 5 runs: from 13 s (56 atoms, 9 k-points, bands at 1 k-point) to 10 min (168 atoms, 8 k-points, bands at 10 k-points, cell with vacuum) on 16 vCPUs, summing to 21 min.", "HSE06 single point with band energies (56 atoms, 4 k-points, bands at 3 k-points): 81 s on 32 vCPUs (AMD EPYC).", "HSE06 single point, 2 runs (cell with vacuum): 2.3 min (56 atoms, 4 k-points) and 7.2 min (112 atoms, 2 k-points) on 16 vCPUs (AMD EPYC).", "HSE06 single point, out of memory (112 atoms, 3 k-points, cell with vacuum): 55 s on 16 vCPUs (AMD EPYC).", "Together these used 33 vCPU-hours.", "These runs were for 4 cuts of its faces together."]}}